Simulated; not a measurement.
{"formula": "HfZrPt", "space_group": "Fmmm", "property": "plasma frequency and Fermi velocity", "method": {"name": "r²SCAN", "program": "The DFT code and BoltzTraP2 26.3.1", "known_error": "In our tests on 28 metals, its plasma frequencies missed the measured ones by 13% in the median and were mostly too high, most of all in the magnets Fe and FeSn, at 1.7 and 2.6 times the measured."}, "notes": ["BoltzTraP2 interpolated the bands from 1984 irreducible k-points. The sums over the Fermi surface are at 300 K, without spin–orbit coupling. The plasma frequency is Drude's, unscreened. All electrons are taken to have one mean free path λ, which isn't calculated. Correlations that make electrons heavier are left out.", "These are the figures of the magnetic order that is given, and can change much with that order."], "caution": "The crystal's structure or ground state is in some doubt; see the notes after the results.", "values": {"plasma_frequency_eV": 2.83, "rms_fermi_velocity_1e5_m_per_s": 2.72, "resistivity_times_mean_free_path_1e-16_ohm_m2": 18.4, "lowest_plasma_frequency_eV": 2.73, "highest_plasma_frequency_eV": 2.99, "resistivity_times_mean_free_path_along_best_axis_1e-16_ohm_m2": 17.3, "resistivity_times_mean_free_path_along_worst_axis_1e-16_ohm_m2": 19.8, "spin_polarisation_of_current_percent": 6}, "structure": {"cell": {"a": 5.454, "b": 8.975, "c": 9.822}, "sites": [["Hf", "8i", 0, 0, 0.1538], ["Zr", "8h", 0, 0.3354, 0], ["Pt", "8f", 0.25, 0.25, 0.25]], "relaxed_in": "r²SCAN", "starting_structure": "a calculated one from the Alexandria database"}, "ground_state": {"method": "r²SCAN", "program": "dft", "energy_above_hull_meV_per_atom": 19, "magnetic_order": "ferrimagnetic", "kind_of_order_is_decided_in_this_method": false}, "notes_on_the_results": {"notes": ["The plasma frequency is 2.99 eV along a, 2.77 along c and 2.73 along b, with a root mean square of 2.83.", "The resistivity times λ is 17.3 × 10⁻¹⁶ Ω m² along a, 18.2 along c and 19.8 along b, with a harmonic mean of 18.4.", "The mean plasma frequency is 2.06 eV for the majority spin and 1.94 eV for the minority spin, which add in squares. In these sums the two spins have 0.37 and 0.45 states per eV and atom, with root-mean-square velocities of 2.95 and 2.52 × 10⁵ m/s. With one relaxation time, the current's spin polarisation is 6%, in favour of the majority spin.", "The remaining notes are on the crystal's structure and ground state.", "The crystal lies 19 meV per atom above another structure of this formula, one built by analogy with a form of HfZrP, in space group Pnma.", "The magnetic order is undecided, since the lowest states are too close to rank with confidence. DFT often gives a metal weak moments that the real one lacks, so this one's may not be real."]}, "run_times": {"this_property": ["r²SCAN single point with band energies, 9 runs (6 atoms, 720 k-points, spin-polarised): from 20 s (bands at 125 k-points) to 47 s (bands at 661 k-points) on 16 vCPUs (AMD EPYC), summing to 5.3 min.", "BoltzTraP2, band interpolation and Boltzmann transport, 4 runs (6 atoms): from 7 s (12 bands, 125 irreducible k-points) to 34 s (14 bands, 1,984 irreducible k-points) on 4 vCPUs (AMD EPYC), summing to 58 s.", "Together these used 89 vCPU-minutes."]}}